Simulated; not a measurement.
{"material": "Hf(0001) on NbB(111) (CrB structure)", "family": "metal films on borides", "design": {"metal": "Hf(0001)", "substrate": "NbB(111)"}, "interface": "Hf(0001) on NbB(111) (CrB structure)", "metal_structure": "hcp", "model": "A clean film on a clean face, at 0 K. It is strained to a common cell with at least six of its atoms to a layer, and never to a smaller one or a multiple of that, even where the two lattices match, so it usually meets the face at many different sites. The work of adhesion is the work to part them, or twice the metal's surface energy if that is less. The contact angle follows from it by the Young–Dupré equation.", "method": "r²SCAN+rVV10 with PAW at 450 eV, in the DFT code. The learned potential PET-MAD searched for the face's reconstruction and the film's placing, and DFT relaxed the lowest that it found, with the ceramic's lower half held and the film's outer layers rigid. There is no dipole correction. Each material's crystal and surface energy, and an insulator's band edges, were calculated once beforehand, and aren't among this design's timed runs.", "check_against_measurements": {"summary": "The work of adhesion was compared with published wetting, mostly read at second hand (Samsonov 1973, Passerone 2006 and 2007, and others). Nearly all is of liquid drops, whose works were divided by 0.78, the median ratio of the liquids' measured tensions to the calculated surface energies. On 18 pairs, changes were 1.21 J/m² off, against 1.36 for predicting none. All 18 were calculated to wet fully, though 13 were measured at over 90°, perhaps on oxidised faces. Each value is then twice the metal's surface energy, whatever the substrate. With one disputed pair, Cu on TiB₂, the method is no better than predicting no change. The height is unchecked. Those pairs are all on TiB₂, ZrB₂ and HfB₂, so the other borides are unchecked, as are films of Sb, Bi and compounds.", "properties": {"work of adhesion": {"bar": "missed, with an error in a change of 1.21 J/m² where at most 0.45 was allowed, and 55% of signs right where 80% were needed", "least_change_taken_as_resolved": "1.3 J/m²"}}}, "work_of_adhesion_J_per_m2": 4.33, "work_to_part_J_per_m2": 4.63, "work_to_part_before_sides_relax_J_per_m2": 5.12, "work_to_part_by_PET_MAD_J_per_m2": 4.42, "given_back_as_sides_relax_J_per_m2": {"film": 0.27, "ceramic": 0.21}, "contact_angle_degrees": 0, "metal_surface_energy_J_per_m2": 2.17, "ceramic_surface_energy_mean_of_both_faces_J_per_m2": 3.44, "first_layer_above_highest_ceramic_atom_angstrom": 1.9, "first_layer_to_nearest_ceramic_atom": {"Hf–B": {"least_angstrom": 2.35, "mean_angstrom": 2.58, "film_atoms": 7, "film_atoms_near_the_least": 6, "near_means_within_angstrom": 0.35}, "Hf–Nb": {"least_angstrom": 2.77, "mean_angstrom": 2.91, "film_atoms": 7, "film_atoms_near_the_least": 7, "near_means_within_angstrom": 0.35}}, "in_the_top_angstrom_of_a_cell_of_the_bare_face": "2 B and 2 Nb", "area_angstrom2": 61.8, "film_principal_strains": [0.0244, -0.0195], "angle_as_laid_between_film_shortest_in_plane_bond_and_face_shortest_repeat_degrees": 23.8, "k_mesh": [5, 3, 1], "crystals": ["NbB is indexed in Cmcm, with a = 3.293 Å, b = 8.729 Å, c = 3.163 Å, as DFT relaxed it. It started from the Crystallography Open Database's entry 1511254, which PET-MAD relaxed first."], "structure_relaxed_by_PET_MAD": {"cell_angstrom": [[-3.503, 4.416, 0.0], [-6.99, -8.831, 0.0], [0.0, 0.0, 28.004]], "elements": ["B", "B", "B", "Nb", "Nb", "Nb", "Nb", "Nb", "Nb", "B", "B", "B", "B", "B", "B", "Nb", "Nb", "Nb", "Nb", "Nb", "Nb", "B", "B", "B", "B", "B", "B", "Nb", "Nb", "Nb", "Nb", "Nb", "Nb", "B", "B", "B", "B", "B", "B", "Nb", "Nb", "Nb", "Nb", "Nb", "Nb", "B", "B", "B", "Hf", "Hf", "Hf", "Hf", "Hf", "Hf", "Hf", "Hf", "Hf", "Hf", "Hf", "Hf", "Hf", "Hf", "Hf", "Hf", "Hf", "Hf", "Hf", "Hf", "Hf", "Hf", "Hf", "Hf", "Hf", "Hf", "Hf", "Hf"], "positions_angstrom": [[-5.752, -4.894, 5.5], [-3.428, 3.938, 5.5], [-4.59, -0.478, 5.5], [-5.82, -2.523, 5.596], [-6.982, -6.939, 5.596], [-4.657, 1.892, 5.596], [-8.124, -4.263, 6.088], [-2.296, 0.152, 6.088], [-3.458, -4.263, 6.088], [-8.265, -1.874, 6.096], [-2.438, 2.542, 6.096], [-3.6, -1.874, 6.096], [-5.732, -7.179, 7.583], [-3.408, 1.652, 7.583], [-4.57, -2.763, 7.583], [-5.852, -4.783, 7.799], [-3.527, 4.048, 7.799], [-4.69, -0.367, 7.799], [-6.98, -2.128, 8.24], [-8.142, -6.543, 8.24], [-2.315, -2.128, 8.24], [-8.271, -4.148, 8.431], [-2.444, 0.267, 8.431], [-3.606, -4.148, 8.431], [-4.552, -5.048, 9.849], [-9.214, -5.042, 9.799], [-3.406, -0.633, 9.838], [-5.838, -7.062, 10.016], [-3.523, 1.764, 10.011], [-4.69, -2.662, 10.044], [-6.965, -4.408, 10.457], [-1.156, 0.012, 10.415], [-5.81, 0.003, 10.506], [-7.105, -2.021, 10.675], [-8.274, -6.42, 10.621], [-2.46, -2.019, 10.639], [-8.047, -2.942, 12.079], [-2.219, 1.541, 12.104], [-3.362, -2.903, 12.113], [-4.626, -4.96, 12.339], [-9.391, -4.928, 12.183], [-3.501, -0.533, 12.241], [-5.809, -2.348, 12.66], [-6.95, -6.717, 12.528], [-4.623, 2.155, 12.564], [-7.116, -4.33, 12.859], [-1.245, 0.192, 12.714], [-5.837, 0.168, 12.958], [-11.356, -4.991, 14.93], [-12.091, -1.877, 14.744], [-13.891, -7.035, 14.619], [-14.549, -3.812, 14.964], [-16.418, -8.943, 15.01], [-16.937, -5.584, 15.11], [-15.581, -11.944, 14.589], [-13.299, -5.182, 17.422], [-13.77, -2.034, 17.441], [-15.735, -7.093, 17.457], [-12.801, -8.281, 17.465], [-18.348, -8.941, 17.396], [-15.284, -10.258, 17.502], [-10.769, -3.215, 17.401], [-11.43, -5.025, 19.991], [-11.932, -1.871, 19.991], [-13.927, -6.918, 19.991], [-14.43, -3.764, 19.991], [-16.425, -8.81, 19.991], [-16.927, -5.656, 19.991], [-15.922, -11.964, 19.991], [-13.262, -5.236, 22.504], [-13.765, -2.082, 22.504], [-15.76, -7.128, 22.504], [-12.76, -8.39, 22.504], [-18.257, -9.021, 22.504], [-15.257, -10.282, 22.504], [-10.765, -3.343, 22.504]]}, "structure_relaxed_by_DFT": {"cell_angstrom": [[-3.503, 4.416, 0.0], [-6.99, -8.831, 0.0], [0.0, 0.0, 28.004]], "elements": ["B", "B", "B", "Nb", "Nb", "Nb", "Nb", "Nb", "Nb", "B", "B", "B", "B", "B", "B", "Nb", "Nb", "Nb", "Nb", "Nb", "Nb", "B", "B", "B", "B", "B", "B", "Nb", "Nb", "Nb", "Nb", "Nb", "Nb", "B", "B", "B", "B", "B", "B", "Nb", "Nb", "Nb", "Nb", "Nb", "Nb", "B", "B", "B", "Hf", "Hf", "Hf", "Hf", "Hf", "Hf", "Hf", "Hf", "Hf", "Hf", "Hf", "Hf", "Hf", "Hf", "Hf", "Hf", "Hf", "Hf", "Hf", "Hf", "Hf", "Hf", "Hf", "Hf", "Hf", "Hf", "Hf", "Hf"], "positions_angstrom": [[-5.752, -4.894, 5.5], [-3.428, 3.938, 5.5], [-4.59, -0.478, 5.5], [-5.82, -2.523, 5.596], [-6.982, -6.939, 5.596], [-4.657, 1.892, 5.596], [-8.124, -4.263, 6.088], [-2.296, 0.152, 6.088], [-3.458, -4.263, 6.088], [-8.265, -1.874, 6.096], [-2.438, 2.542, 6.096], [-3.6, -1.874, 6.096], [-5.732, -7.179, 7.583], [-3.408, 1.652, 7.583], [-4.57, -2.763, 7.583], [-5.852, -4.783, 7.799], [-3.527, 4.048, 7.799], [-4.69, -0.367, 7.799], [-6.98, -2.128, 8.24], [-8.142, -6.543, 8.24], [-2.315, -2.128, 8.24], [-8.271, -4.148, 8.431], [-2.444, 0.267, 8.431], [-3.606, -4.148, 8.431], [-4.557, -5.037, 9.85], [-9.218, -5.034, 9.79], [-3.406, -0.626, 9.821], [-5.847, -7.053, 10.0], [-3.526, 1.766, 9.99], [-4.7, -2.654, 10.03], [-6.983, -4.381, 10.449], [-1.167, 0.032, 10.418], [-5.819, 0.017, 10.476], [-7.114, -1.991, 10.663], [-8.277, -6.397, 10.609], [-2.456, -1.998, 10.632], [-8.061, -2.911, 12.076], [-2.232, 1.566, 12.08], [-3.354, -2.886, 12.083], [-4.65, -4.944, 12.328], [-9.39, -4.915, 12.157], [-3.501, -0.525, 12.217], [-5.795, -2.318, 12.616], [-6.957, -6.684, 12.496], [-4.603, 2.186, 12.542], [-7.117, -4.292, 12.846], [-1.238, 0.224, 12.713], [-5.847, 0.2, 12.92], [-11.4, -4.985, 14.902], [-12.134, -1.86, 14.69], [-13.912, -7.035, 14.607], [-14.572, -3.842, 14.902], [-16.437, -8.923, 15.005], [-16.962, -5.568, 15.031], [-15.628, -11.934, 14.572], [-13.324, -5.165, 17.33], [-13.769, -2.027, 17.35], [-15.738, -7.053, 17.368], [-12.824, -8.248, 17.38], [-18.389, -8.915, 17.309], [-15.275, -10.262, 17.413], [-10.782, -3.158, 17.296], [-11.46, -5.016, 19.904], [-11.962, -1.862, 19.904], [-13.957, -6.909, 19.904], [-14.46, -3.754, 19.904], [-16.454, -8.801, 19.904], [-16.957, -5.647, 19.904], [-15.952, -11.955, 19.904], [-13.292, -5.226, 22.417], [-13.795, -2.072, 22.417], [-15.79, -7.119, 22.417], [-12.79, -8.38, 22.417], [-18.287, -9.011, 22.417], [-15.287, -10.273, 22.417], [-10.795, -3.334, 22.417]]}, "work_of_adhesion_is_capped": "The calculated work to part is larger than the metal's own work of cohesion, so the work of adhesion is the latter. The work to part is the interface's, and a margin of under about 0.1 J/m² doesn't settle which would break first.", "run_times": ["search of a film's placings with PET-MAD (76 atoms): 56 s on 16 vCPUs (AMD EPYC).", "r²SCAN+rVV10 relaxation of a slab, 5 runs (28 to 76 atoms): 91 to 497 s each on 16 vCPUs (Intel Xeon)."]}